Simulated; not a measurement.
{"step": "2 NH2* → NH3* + NH*", "face": "Mo(111)", "about": "Part of a network of reactions for the thermal atomic layer deposition of Mo on itself. The slab was cut from the crystal at rev-vdW-DF2's lattice (a = 3.149 Å), and is 9.7 Å thick, with its lowest 50% of atoms held. In rev-vdW-DF2 its surface energy is 8% above that of the lowest face that was tried, (110). In rev-vdW-DF2's tests of this slab with Cl, CO and an adatom, a finer k-mesh than the energies' moved an energy of adsorption by up to 0.03 eV (1.5%), a wider cell (where the site was the same) by 0.010 eV (0.6%), and more held layers by 0.06 eV (3.7%), where the percentages are of those energies' mean size.", "method": "Plane-wave PAW DFT in our DFT code. rev-vdW-DF2 made the structures and vibrations, from starts that learned potentials proposed, and r²SCAN+rVV10, optB88-vdW and RPBE are single points on those structures. optB88-vdW is close kin to rev-vdW-DF2, so their agreement shows little, and RPBE has no dispersion, so it binds large fragments too weakly. A star marks what is adsorbed. Each fragment is alone in its cell on a clean face, where a film that grows is crowded and rough. Energies are electronic, with no zero-point energy unless they say so. The slab is Mo84, with its lowest 42 atoms held, in a cell of 1.20 nm² by 25 Å, with a dipole correction. Its k-mesh is 2×2 shifted for structures and 3×3 shifted for energies, which are extrapolated from a Gaussian smearing of 0.2 eV. Each energy had a search for lower electronic states. rev-vdW-DF2's also tested for a magnet, and the other methods have spin only where it found one. Wavenumbers are with the slab held still, so by the reduced mass the stretch of a bond to one of its atoms is too low, by up to about half where that atom is much the lighter. Reactants and products are each at their lowest found, and apart, from runs that aren't among those timed here. Atoms count as bonded within 1.22 times the sum of their covalent radii plus 0.1 Å, and hollows of different stacking aren't told apart.", "search": "The learned potential PET-MAD began 18 scans and 40 guesses with the bonds half made, and refined the lowest, which it also tried at 24 other places. Another learned potential climbed from 32 copies of the lowest tops. DFT tried 2 of the lowest paths, and a lower one may exist. Moves between sites and conformers are taken to be faster than the step. One calculator jumped between all these structures, which is the likely cause of any warning on its trajectory's energy.", "known_errors": ["Against 15 barriers of small molecules on Ru, Rh, Ir and NiAl, derived from measurements (three are those of functionals that match molecular beams, one of them RPBE), the mean absolute error was 0.41 eV (46% of the mean size) in rev-vdW-DF2, 0.50 (55%) in r²SCAN+rVV10, 0.35 (39%) in optB88-vdW and 0.16 (18%) in RPBE. On average rev-vdW-DF2 put the 7 from the gas 0.56 eV (77%) too low, the 5 splittings on the surface 0.29 eV (31%) too low and the 3 recombinations 0.28 eV (22%) too high. In rev-vdW-DF2, 29 differences between them of over 0.2 eV (0.87 on average) were 58% off, and 86% had the right sign. So rev-vdW-DF2 missed our pass mark (0.2 eV and 25%, with differences under 50% off and 85% right in sign). RPBE met it. Trends between faces are barely tested. No measured case had a halogen, a precursor or a large ligand, or was on Mo or a silicide.", "A random 162 steps were searched again on PET-MAD alone, about three times as hard and from another seed. In rev-vdW-DF2 its top was over 0.1 eV lower (about 14% of a typical barrier) in 24, and that much higher in 11. Only 10 of the lower ones were converged saddles that lead to the products, and those were at most 0.5 eV lower.", "As a test of the program alone, VASP made r²SCAN+rVV10 single points on the same structures for 1099 steps of smaller fragments without spin. Its barriers differed from our DFT code's by a mean 0.004 eV (0.6% of their mean size), and by at most 0.03."], "outcome": "The top is a saddle that was converged on DFT's forces, with a negative curvature along its mode. DFT relaxations from its two sides gave the structures before and after it. Those could stop at 0.05 eV/Å, so either may be a shelf and no true minimum.", "top_above_the_reactants_eV": {"rev-vdW-DF2": 0.92, "r²SCAN+rVV10": 1.03, "optB88-vdW": 0.93, "RPBE": 0.87, "range": "0.16 eV, 17% of their mean size (0.11 eV without RPBE)"}, "reaction_energy_eV": {"rev-vdW-DF2": 0.41, "r²SCAN+rVV10": 0.53, "optB88-vdW": 0.48, "RPBE": 0.51, "range": "0.12 eV, 25% of their mean size (0.12 eV without RPBE)", "signs": "agree"}, "rates": {"about": "By transition-state theory, at kT/h over the highest in free energy of the top and the two sides, with no tunnelling, diffusion or count of equivalent paths. Where two fragments meet, a constant is per site, and is to be multiplied by both coverages. The adsorbate's atoms vibrate harmonically on a rigid slab, with imaginary modes and those under 50 cm⁻¹ raised to that, which understates the entropy of what is loosely bound.", "°C": [200, 300, 400], "forward": {"rev-vdW-DF2_zero_point_change_to_the_top_eV": -0.14, "rev-vdW-DF2_prefactor_over_the_top_at_300_°C_per_s": "3.5e+12", "log10_rate_constant_per_s": {"rev-vdW-DF2": [4.3, 5.8, 6.8], "r²SCAN+rVV10": [3.0, 4.7, 5.9], "optB88-vdW": [4.1, 5.6, 6.7], "RPBE": [4.8, 6.1, 7.1], "range": [1.8, 1.4, 1.2], "range_without_RPBE": [1.3, 1.1, 0.9]}}, "backward": {"rev-vdW-DF2_zero_point_change_to_the_top_eV": -0.14, "rev-vdW-DF2_prefactor_over_the_top_at_300_°C_per_s": "8.6e+11", "log10_rate_constant_per_s": {"rev-vdW-DF2": [8.0, 8.7, 9.2], "r²SCAN+rVV10": [8.0, 8.7, 9.2], "optB88-vdW": [8.6, 9.2, 9.6], "RPBE": [9.6, 10.0, 10.3], "range": [1.6, 1.3, 1.1], "range_without_RPBE": [0.6, 0.5, 0.4]}}}, "in_rev-vdW-DF2": {"apart": {"NH2*": "N to 2 Mo", "NH3*": "N to 1 Mo", "NH*": "N to 4 Mo"}, "along_the_path": {"before": {"eV_against_the_top_on_the_structures_mesh": -0.53, "parting_N4–H6_Å": 1.03, "forming_N1–H6_Å": 2.48, "bonded": "N to 1 Mo; N to 2 Mo"}, "top": {"eV_against_the_top_on_the_structures_mesh": 0.0, "parting_N4–H6_Å": 1.33, "forming_N1–H6_Å": 1.28, "bonded": "N to 1 Mo; N to 2 Mo"}, "after": {"eV_against_the_top_on_the_structures_mesh": -0.19, "parting_N4–H6_Å": 1.97, "forming_N1–H6_Å": 1.04, "bonded": "N to 1 Mo; N to 2 Mo"}}, "at_the_top": {"bonds_to_the_slab_Å": {"N1–Mo(s)": [2.15], "N4–Mo(s)": [2.08, 2.13]}, "own_bonds_Å": {"N1–H2": 1.03, "N1–H3": 1.02, "N4–H5": 1.03, "N1–H6": 1.28, "N4–H6": 1.33}, "bader_charge_e": -0.94, "bader_charges_e": {"N1": -1.17, "H2": 0.35, "H3": 0.35, "N4": -1.27, "H5": 0.32, "H6": 0.47}, "work_function_eV": {"clean": 4.27, "with_it": 3.88}, "d_band_centre_of_the_bonded_atoms_when_clean_eV": -0.13, "largest_move_of_a_slab_atom_Å": 0.13, "wavenumbers_cm-1": "1242i 87 162 274 391 427 474 589 620 646 678 756 1336 1478 1530 3298 3355 3442", "structure_Å": "N1 0.00 0.00 2.11; H2 -0.56 0.57 2.75; H3 0.89 -0.22 2.57; N4 -1.39 -2.03 1.29; H5 -2.19 -2.24 1.90; H6 -0.64 -1.07 1.85; Mo(s) 0.20 0.80 0.12; Mo(s) -1.51 -1.17 -0.65; Mo(s) -0.71 -3.59 0.09"}}, "run_times": ["a search for a fragment's poses with the learned potential PET-MAD (87 atoms): 112 s on 16 vCPUs (Intel Xeon).", "a search for a step's saddles with the learned potential PET-MAD (90 atoms): 1,333 s on 16 vCPUs (AMD EPYC 9755).", "rev-vdW-DF2 search for a saddle and its ends in our DFT code, with the learned potential PET-MAD choosing the steps (90 atoms): 1,400 s on 16 vCPUs (AMD EPYC 9755).", "rev-vdW-DF2 relaxation of a slab in our DFT code (84 atoms): 71 s on 16 vCPUs (Intel Xeon).", "rev-vdW-DF2 single point on a slab in our DFT code, with a search for lower electronic states, 3 runs (84 to 90 atoms): 55 to 980 s each on 16 vCPUs (AMD EPYC, AMD EPYC 9755, Intel Xeon).", "r²SCAN+rVV10 single point on a slab in our DFT code, with a search for lower electronic states, 2 runs (84 to 90 atoms): 183 to 529 s each on 16 vCPUs (AMD EPYC, AMD EPYC 9755).", "optB88-vdW single point on a slab in our DFT code, with a search for lower electronic states, 2 runs (84 to 90 atoms): 81 to 168 s each on 16 vCPUs (AMD EPYC 9755, Intel Xeon).", "RPBE single point on a slab in our DFT code, with a search for lower electronic states, 2 runs (84 to 90 atoms): 132 to 168 s each on 16 vCPUs (AMD EPYC 9755, Intel Xeon).", "searches for saddles and their ends with a learned potential, and not DFT (90 atoms): 16 s on one shared H100.", "rev-vdW-DF2 force constants of an adsorbate by finite differences in our DFT code (90 atoms): 1,825 s on 16 vCPUs (AMD EPYC 9755)."]}